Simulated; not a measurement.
{"formula": "BaAgIn4", "space_group": "Cmcm", "property": "orbital make-up of the electronic states", "method": {"name": "r²SCAN, with Löwdin's projections of the states", "program": "our DFT code", "known_error": "In our tests on 61 crystals, our DFT code and VASP agreed within 0.05 eV on a centre and 1 point on a share nine times in ten, but another choice of orbitals often changes a share by 10 to 60% of itself, and typically moves a centre by 0.1 eV, or by 0.3 for an early metal's d and 0.7 for a metal's p."}, "notes": ["Our DFT code projects the states on free atoms' orbitals, made orthogonal by Löwdin's method, and our own script averages over energy, so counts and shares are approximate.", "A shell's centre is the mean energy of the middle 80% of its filled states, over all its element's atoms, and its marks are the means around their 10% and 90% points. Its count includes its share of the bonds, so a formally empty shell has one too.", "Energies are from the Fermi level, and states are counted down to −12 eV, or −17 for Ba 5p, In 5s and In 5p. A shell may have gaps between its marks, so its centre is a mean and needn't be a level. Weight in a distant band can pull a mark far out, and the centre too.", "Densities of states are of both spins, and are converged to about 5%, except beside narrow peaks and in dips. Those at the Fermi level are averaged over about 0.1 eV, so beside a steep edge they take in its tail.", "The rest of the states lies in shells that aren't named, such as most elements' outer s, or in no orbital, as between the atoms. Most metals' empty p shells aren't projected on, so their neighbours' counts and shares take in part of that weight.", "The empty d shell of Ba is projected on for the shares, and not for the counts.", "The d shell of Ba is wide enough to take in part of the neighbours' states, so its weight at the Fermi level can be too high.", "These states are calculated without spin–orbit coupling, which would split Ba 5p and In 5p."], "structure": {"cell": {"a": 4.796, "b": 17.776, "c": 7.67}, "sites": [["Ba", "4c", 0, 0.3785, 0.25], ["Ag", "4c", 0, 0.7262, 0.25], ["In", "4a", 0, 0, 0], ["In", "4c", 0, 0.5691, 0.25], ["In", "8f", 0, 0.1809, 0.0548]], "relaxed_in": "r²SCAN", "starting_structure": "a calculated one from the Alexandria database"}, "values": {"filled_shells": {"Ba 5p": {"electrons_per_atom": 5.9, "centre_eV": -13.79, "lower_mark_eV": -13.9, "upper_mark_eV": -13.1}, "Ag 4d": {"electrons_per_atom": 9.7, "centre_eV": -5.39, "lower_mark_eV": -6.1, "upper_mark_eV": -4.5}, "In 5s": {"electrons_per_atom": 1.3, "centre_eV": -5.13, "lower_mark_eV": -7.9, "upper_mark_eV": -1.7}, "In 5p": {"electrons_per_atom": 2.1, "centre_eV": -2.68, "lower_mark_eV": -7.3, "upper_mark_eV": -0.5}}, "states_at_the_fermi_level_per_eV_per_atom": 0.32, "mean_states_per_eV_per_atom_in_ranges_from_the_fermi_level": {"−1.5 to 0 eV": 0.5, "−0.3 to 0 eV": 0.33, "0 to 0.3 eV": 0.35, "0 to 1.5 eV": 0.4}, "shares_at_the_fermi_level_percent": {"In 5p": 57, "Ba 5d": 18, "In 5s": 17, "Ag 4d": 3, "the rest": 5}, "states_at_the_fermi_level_per_eV_per_atom_of_its_element": {"Ba 5d": 0.35, "Ag 4d": 0.048, "In 5s": 0.081, "In 5p": 0.27}}, "ground_state": {"method": "r²SCAN", "program": "our DFT code", "energy_above_hull_meV_per_atom": 56, "magnetic_order": "none"}, "notes_on_the_results": {"notes": ["Within 1.5 eV of the Fermi level the density of states, per eV and atom and averaged over about 0.1 eV, is highest (0.66) at −1.05 eV. It stays above half of that from −1.88 to −0.12 eV, which reaches beyond those 1.5 eV. Within 1.5 eV of the Fermi level it is lowest (0.31) at −0.05 eV."]}, "run_times": {"this_property": ["Our DFT code, r²SCAN single point with density of states, 2 runs (12 atoms, 320 k-points, 1,764-point k-mesh for the density of states): 55 to 63 s each on 16 vCPUs (AMD EPYC).", "Of these, the runs added for the analysis of the shells (methods run: r²SCAN) used 17 vCPU-minutes.", "Of these, the runs added for the analysis of the Fermi level (methods run: r²SCAN) used 15 vCPU-minutes.", "A calculation may also rest on runs that weren't added for it."]}}